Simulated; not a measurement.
{"formula": "Rb2PtAs2", "space_group": "Cmcm", "property": "electronic permittivity and Born charges", "method": {"name": "HSE06 perturbation theory, with the ions held, on the structure from r²SCAN+rVV10", "program": "dft", "known_error": "In our tests of HSE06 on 19 crystals without moments, the electronic permittivity was typically 2% from the measured one, and at worst 35% too low."}, "notes": ["The indices and the reflectance, at normal incidence, hold well below the gap and above the vibrations, and the polarisability is by Clausius and Mossotti's relation. A single permittivity is a mean over directions, and the single index and the reflectance follow from the mean electronic permittivity. The principal indices are listed lowest first, and the birefringence is their spread.", "Tensors have x along a and y in the plane of a and b, and a Born tensor is that of the atom at its site's listed position, with a row for each direction of the field. An element's sites are numbered in the structure's order.", "The structure's stability wasn't tested in HSE06.", "The values leave out spin–orbit coupling."], "caution": "Some of these results are doubtful; see the notes after them.", "structure": {"cell": {"a": 6.592, "b": 14.595, "c": 6.214}, "sites": [["Rb", "4c", 0, 0.2048, 0.25], ["Rb", "4c", 0, 0.5848, 0.25], ["Pt", "4a", 0, 0, 0], ["As", "8g", 0.1837, 0.8937, 0.25]], "relaxed_in": "r²SCAN+rVV10", "starting_structure": "a calculated one from the Materials Project"}, "values": {"electronic_permittivity": 6.93, "refractive_index": 2.63, "principal_refractive_indices": [2.359, 2.454, 3.033], "birefringence": 0.674, "reflectance_below_the_gap": 0.202, "electronic_polarisability_Å3_per_formula_unit": 23.7, "electronic_permittivity_tensor": [[6.02, 0, 0], [0, 5.56, 0], [0, 0, 9.2]], "born_charges_e": [{"site": "Rb1", "mean": 1.29, "tensor": [[0.81, 0, 0], [0, 1.74, 0], [0, 0, 1.32]]}, {"site": "Rb2", "mean": 1.31, "tensor": [[1.78, 0, 0], [0, 0.88, 0], [0, 0, 1.27]]}, {"site": "Pt", "mean": -0.25, "tensor": [[0.43, 0, 0], [0, -0.49, -0.69], [0, -0.51, -0.7]]}, {"site": "As", "mean": -1.17, "tensor": [[-1.51, 0.78, 0], [1.46, -1.07, 0], [0, 0, -0.94]]}]}, "ground_state": {"method": "r²SCAN+rVV10", "program": "dft", "energy_above_hull_meV_per_atom": 0, "magnetic_order": "none"}, "notes_on_the_results": {"notes": ["Where the gap without exact exchange is narrow or closed, as it is here, HSE06's electronic permittivity can be far off.", "The remaining notes are on the crystal's structure and ground state.", "An estimate puts this formula's other structure higher. It rests on a stored DFT result in the DFT code's r²SCAN, shifted by a fit to the scale of the DFT code's r²SCAN+rVV10. Only the shift depends on a structure that a learned potential relaxed.", "At its size, the gap in r²SCAN+rVV10 is typically 20 to 40% too narrow, by our tests, and can be under half the real one."]}, "run_times": {"this_property": ["HSE06 single point (10 atoms, 36 k-points): 20 s on 16 vCPUs (Intel Xeon).", "HSE06 DFPT permittivity and Born charges with their ground state (10 atoms, 36 k-points, further k-points of its own for the field's response): 8.7 min on 32 vCPUs (Intel Xeon).", "Together these used 4.7 vCPU-hours."]}}